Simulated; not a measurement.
{"formula": "SrPd2GaGe", "space_group": "P4/nmm", "property": "plasma frequency and Fermi velocity", "method": {"name": "r²SCAN", "program": "The DFT code and BoltzTraP2 26.3.1", "known_error": "In our tests on 28 metals, its plasma frequencies missed the measured ones by 13% in the median and were mostly too high, most of all in the magnets Fe and FeSn, at 1.7 and 2.6 times the measured."}, "notes": ["BoltzTraP2 interpolated the bands from 252 irreducible k-points. The sums over the Fermi surface are at 300 K, without spin–orbit coupling. The plasma frequency is Drude's, unscreened. All electrons are taken to have one mean free path λ, which isn't calculated. Correlations that make electrons heavier are left out."], "values": {"plasma_frequency_eV": 5.06, "rms_fermi_velocity_1e5_m_per_s": 6.07, "resistivity_times_mean_free_path_1e-16_ohm_m2": 12.1, "lowest_plasma_frequency_eV": 4.03, "highest_plasma_frequency_eV": 5.5, "resistivity_times_mean_free_path_along_best_axis_1e-16_ohm_m2": 10.0, "resistivity_times_mean_free_path_along_worst_axis_1e-16_ohm_m2": 21.3}, "structure": {"origin_choice": 2, "cell": {"a": 4.369, "c": 10.373}, "sites": [["Sr", "2c", 0.25, 0.25, 0.2476], ["Pd", "2a", 0.75, 0.25, 0], ["Pd", "2c", 0.25, 0.25, 0.631], ["Ga", "2b", 0.75, 0.25, 0.5], ["Ge", "2c", 0.25, 0.25, 0.8768]], "relaxed_in": "r²SCAN", "starting_structure": "a calculated one from the Open Quantum Materials Database"}, "ground_state": {"method": "r²SCAN", "program": "dft", "energy_above_hull_meV_per_atom": 25, "magnetic_order": "none"}, "notes_on_the_results": {"notes": ["The plasma frequency is 5.50 eV in the ab plane and 4.03 along c, with a root mean square of 5.06. On their own k-mesh, these sums have 0.53 states per eV and atom at the Fermi level.", "The resistivity times λ is 10.0 × 10⁻¹⁶ Ω m² in the ab plane and 21.3 along c, with a harmonic mean of 12.1."]}, "run_times": {"this_property": ["r²SCAN single point with band energies (10 atoms, 256 k-points, bands at 50 k-points): 19 s on 4 vCPUs (AMD EPYC).", "r²SCAN single point with band energies, 4 runs (10 atoms, 256 k-points): from 11 s (bands at 252 k-points) to 18 s (bands at 320 k-points) on 16 vCPUs (AMD EPYC), summing to 58 s.", "BoltzTraP2, band interpolation and Boltzmann transport, 3 runs (10 atoms, 8 bands): from 5 s (50 irreducible k-points) to 7 s (252 irreducible k-points) on 4 vCPUs (AMD EPYC), summing to 17 s.", "Together these used 18 vCPU-minutes."]}}